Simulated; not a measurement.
{"formula": "Ti2Se3", "space_group": "R-3", "property": "surface energy and work function", "of": {"face": "(0 0 0 1)", "termination": "half a plane of Ti, with 3 Se at 1.47 Å beneath it as cut"}, "method": {"name": "r²SCAN on a slab", "program": "dft", "known_error": "In our r²SCAN tests on four faces of Fe and Ni, work functions were 0.25 to 1.0 eV too low, and Fe's mean surface energy matched measurement; other magnets' are untested."}, "notes": ["The slab was started in the crystal's magnetic order, and no other was tried at the face.", "The surface stress is rough: in our test on one face of a metal, it went from 0.8 to 1.9 N/m with the mesh and the thickness.", "The moments are sizes, for each element's outermost atoms, however deep those lie. Each is within a sphere whose radius is about 0.4 of its atom's shortest bond, so a change in that bond at the face changes the value by that alone.", "The cut leaves half of one plane on each side, and a face that ends in a whole plane can have very different values.", "The cut breaks 8.7 Ti–Se (2.58 Å) and 2.9 Ti–Ti (2.92 Å) bonds per nm², for the two new faces together.", "The slab is bare and stoichiometric. A learned potential (PET-OMat) chose its cut and starting positions, from which r²SCAN relaxed it. A reconstruction may have been missed, and no other thickness was tried.", "The remaining notes are on the crystal's structure and ground state.", "Without a U, r²SCAN can turn an insulating sulfide or selenide with moments into a metal, as r²SCAN did GaV₄S₈ in our tests, though most such metals had no gap in HSE06 either.", "r²SCAN can give a metal moments that are too large, or that the real one lacks, and can choose the wrong order."], "caution": "The crystal's structure or ground state is in some doubt; see the notes after the results.", "values": {"surface_energy_J_per_m2": 0.63, "work_function_eV": 3.82, "tensile_surface_stress_averaged_over_directions_N_per_m": -0.5, "outer_atoms_move_out_from_slab_middle_A": {"Ti": -0.47}, "moment_within_spheres_of_topmost_atoms_μB": {"Ti": 0.13}, "their_moment_within_spheres_in_the_crystal_μB": {"Ti": 0.04}}, "structure": {"cell": {"a": 6.298, "c": 17.931}, "sites": [["Ti", "3a", 0, 0, 0], ["Ti", "3b", 0, 0, 0.5], ["Ti", "6c", 0, 0, 0.163], ["Se", "18f", 0.0007, 0.3375, 0.9181]], "relaxed_in": "r²SCAN", "starting_structure": "a calculated one from the Alexandria database", "slab": {"atoms": 40, "thickness_A": 12.0, "surface_cell": {"a": 6.3, "b": 10.91, "gamma": 90.0}}}, "ground_state": {"method": "r²SCAN", "program": "dft", "energy_above_hull_meV_per_atom": 3, "magnetic_order": "ferromagnetic", "kind_of_order_is_decided_in_this_method": false}, "notes_on_the_results": {"notes": ["Another cut of this face gives 0.7 J/m², as the mean of its two sides.", "The remaining notes are on the crystal's structure and ground state.", "The magnetic order is undecided, since the lowest states are too close to rank with confidence."]}, "run_times": {"this_property": ["The learned potential PET-OMat, first guess at the structure, which DFT may not use (10 atoms): 8 s on 4 vCPUs (Intel Xeon).", "The learned potential PET-OMat, screening and relaxations of candidate slabs, 3 runs (at most 96 atoms): from 57 s (1 face) to 5.3 min (14 faces) on 16 vCPUs (AMD EPYC), summing to 7.5 min.", "r²SCAN relaxation in a fixed cell, 5 runs (spin-polarised, cell with vacuum): from 72 s (20 atoms, 36 k-points, 5 steps) to 16 min (60 atoms, 18 k-points, 9 steps) on 16 vCPUs, summing to 52 min.", "r²SCAN single point, 10 runs (spin-polarised): from 25 s (20 atoms, 81 k-points, cell with vacuum) to 5.7 min (20 atoms, 480 k-points) on 16 vCPUs, summing to 34 min.", "Together these used 25 vCPU-hours.", "These runs were for 5 cuts of its faces together."]}}